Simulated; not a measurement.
{"formula": "YZnAsS", "space_group": "R-3m", "property": "band gap under pressure", "method": {"name": "r²SCAN, from cells of slightly less and more volume with the shape and atoms relaxed, at 0 K", "program": "dft", "known_error": "In our tests of r²SCAN on nine mostly stiff crystals without moments, the gap's dE/d ln V was on average 1.0 eV from the measured one and its dE/dP 7 meV per GPa, though a soft crystal's error per GPa can be many times that."}, "values": {"gap_slope_with_pressure_meV_per_GPa": null, "gap_slope_with_log_volume_eV": null, "least_direct_gap_slope_with_log_volume_eV": null, "hydrostatic_bulk_modulus_GPa": null}, "structure": {"cell": {"a": 4.253, "c": 33.678}, "sites": [["Y", "6c", 0, 0, 0.1078], ["Zn", "6c", 0, 0, 0.3061], ["As", "6c", 0, 0, 0.3825], ["S", "6c", 0, 0, 0.1978]], "relaxed_in": "r²SCAN", "starting_structure": "a calculated one from the Alexandria database"}, "ground_state": {"method": "r²SCAN", "program": "dft", "energy_above_hull_meV_per_atom": 72, "band_gap_eV": 0.54, "magnetic_order": "none"}, "notes_on_the_results": {"notes": ["Under pressure the cell's shape doesn't follow smoothly, so the numbers that follow may be far off, and don't count as results. With 2% less and more volume (steps of 0.02 in ln V), and the shape and atoms relaxed, the pressure changes by +1.45 and −1.30 GPa, which is a bulk modulus of 68.6 GPa. Each 1% of volume changes a by 0.24% and c by 0.52%. The r²SCAN gap changes by +4 meV when squeezed and by −10 meV when stretched, so dE/d ln V is −0.37 eV and dE/dP is 5.4 meV per GPa. The least direct gap changes by +18 meV when squeezed and by −22 meV when stretched, so its dE/d ln V is −1.00 eV and its dE/dP is 14.6 meV per GPa.", "The remaining notes are on the crystal's structure and ground state.", "At its size, the gap in r²SCAN is typically 20 to 40% too narrow, by our tests, and can be under half the real one."]}, "run_times": {"this_property": ["r²SCAN relaxation in a fixed cell, 7 runs (8 atoms, 338 k-points): from 7 s (1 step) to 12 s (5 steps) on 16 vCPUs (AMD EPYC), summing to 65 s.", "r²SCAN single point with band energies, 3 runs (8 atoms, bands at 22 k-points): from 8 s (128 k-points) to 9 s (169 k-points) on 4 vCPUs (AMD EPYC), summing to 26 s.", "Together these used 19 vCPU-minutes."]}}